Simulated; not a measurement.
{"formula": "Cs2KUBr6", "space_group": "Fm-3m", "property": "band gap", "method": {"name": "HSE06, without phonons or spin–orbit coupling", "program": "dft", "known_error": "We have no test on such magnets, and in our tests on four magnetic dioxides of actinides HSE06 missed the measured gap by 0.3 eV on average."}, "notes": ["The least direct gap is taken within one spin.", "Spin–orbit coupling, which is left out, splits a partly filled f shell, and may change this gap markedly.", "The remaining notes are on the crystal's structure and ground state.", "The ground state's moments on uranium are the spins alone, without the orbital moments that spin–orbit coupling brings. The real moments on uranium, and their order, may be quite different, or they may vanish.", "r²SCAN+U can choose the wrong magnetic order, or give one to a crystal that really has none."], "caution": "The crystal's structure or ground state is in some doubt; see the notes after the results.", "values": {"band_gap_eV": 2.68, "gap_type": "indirect, but nearly direct", "valence_top_at": "L", "conduction_bottom_at": "Γ", "least_direct_gap_eV": 2.7, "least_direct_gap_at": "Γ", "band_gap_with_spin_orbit_eV": null, "sizes_of_the_largest_moments_within_atomic_spheres_μB": {"U": 2.77}}, "structure": {"cell": {"a": 12.012}, "sites": [["Cs", "8c", 0.25, 0.25, 0.25], ["K", "4a", 0, 0, 0], ["U", "4b", 0.5, 0.5, 0.5], ["Br", "24e", 0.2589, 0, 0]], "relaxed_in": "r²SCAN+U (U = 1 eV on uranium)", "starting_structure": "a calculated one from the Alexandria database"}, "ground_state": {"method": "r²SCAN+U", "program": "dft", "energy_above_hull_meV_per_atom": 29, "band_gap_eV": 2.3, "band_gap_with_spin_orbit_eV": 2.05, "magnetic_order": "ferromagnetic", "kind_of_order_is_decided_in_this_method": false}, "notes_on_the_results": {"notes": ["Both edges belong to the majority spin.", "HSE06 with spin–orbit coupling isn't set up here for magnets. The change that the coupling makes in r²SCAN+U would leave a gap of 2.43 eV, but what it does to this partly filled shell there needn't hold in HSE06.", "The remaining notes are on the crystal's structure and ground state.", "The magnetic order is undecided, since the lowest states are too close to rank with confidence. The spins lie 8.5 Å or more apart and hardly couple, so they would be paramagnetic at all but the lowest temperatures."]}, "run_times": {"this_property": ["HSE06 single point with band energies, 2 runs (10 atoms, 16 k-points, bands at 2 k-points, spin-polarised): 80 to 98 s each on 16 vCPUs (Intel Xeon).", "PBEsol+U single point, 3 runs (10 atoms, 2×2×2 k-mesh, spin-polarised): 11 to 29 s each on 4 vCPUs (Intel Xeon), summing to 53 s.", "PBEsol+U search for the lowest filling of the orbitals (10 atoms, 2×2×2 k-mesh, spin-polarised, light settings): 1.9 min on 4 vCPUs (Intel Xeon).", "Together these used 58 vCPU-minutes."]}}